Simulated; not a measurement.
{"formula": "Ba2MgPt3Ge4", "space_group": "P-4m2", "property": "relaxed structure and formation energy", "method": {"name": "r²SCAN", "program": "our DFT code", "known_error": "On alloys and other crystals with few anions or none in our tests, it missed measured formation enthalpies by 0.05 eV per atom and volumes by 1.5% on average. Its competing phases and elements may have used any of our builds. Put on one zero, their energies agreed within 0.13 meV per atom in nine of ten, but about one magnetic run in fifty ended in another state."}, "notes": ["A learned potential took the relaxation's first steps, and DFT finished it. No distortion of lower symmetry was looked for, except any that an order of spins or orbitals brings, so the crystal may be unstable against one.", "The values with spin–orbit coupling rest on a further run, with no atom moved. All the others leave it out. In our tests on six compounds, our DFT code and VASP differed by 0.01 eV per atom on average in the coupling's effect on the formation energy.", "The hull is built from a list of measured and predicted phases of these elements, in the same method. Most of those were relaxed by a learned potential and then loosely by DFT, which in a few left the potential's cell as it was.", "In our tests the cohesive energies of 22 transition metals missed by 0.4 eV per atom on average, and a compound carries its elements' errors in proportion.", "The states at the Fermi level are averaged over about 0.1 eV.", "A label such as Pt1 counts that element's sites, in the structure's order.", "The formation energy is relative to bcc Ba, hcp Mg, fcc Pt and diamond Ge.", "Our list of phases has no other structure of this formula, so none was compared."], "values": {"formation_energy_eV_per_atom": -0.74, "energy_above_hull_meV_per_atom": 86, "cohesive_energy_eV_per_atom": 4.57, "band_gap_eV": 0.0, "states_at_fermi_level_per_eV_per_atom": 0.48, "unenhanced_sommerfeld_coefficient_mJ_per_K2_per_mol_of_atoms": 1.14, "density_g_per_cm3": 9.07, "volume_Å3_per_atom": 21.5, "magnetic_order": "none", "formation_energy_with_spin_orbit_eV_per_atom": -0.726, "band_gap_with_spin_orbit_eV": 0.0, "states_at_fermi_level_with_spin_orbit_per_eV_per_atom": 0.49, "dimensions_of_bonding": 3, "is_polar": false, "nearest_neighbours_Å": {"Pt–Ge": 2.56, "Mg–Ge": 2.68, "Ba–Ge": 3.42}, "neighbours": {"Ba": "8 Ge (4 at 3.42 and 4 at 3.43 Å), 6 Pt (4 at 3.48 and 2 at 3.52 Å) and 2 Mg at 3.52 Å", "Mg": "4 Ge at 2.68 Å, 4 Pt at 3.20 Å and 4 Ba at 3.52 Å", "Pt1": "4 Ge at 2.68 Å, 4 Mg at 3.20 Å and 4 Ba at 3.52 Å", "Pt2": "5 Ge (4 at 2.56 and 1 at 2.62 Å) and 4 Ba at 3.48 Å", "Ge1 and Ge2": "4 Pt at 2.56 Å, 4 Ge at 3.20 Å and 4 Ba at 3.42 Å", "Ge3": "3 Pt (1 at 2.62 and 2 at 2.68 Å), 2 Mg at 2.68 Å and 4 Ba at 3.43 Å"}, "shortest_distances_of_other_pairs_Å": {"Pt–Pt": 3.99}, "lowest_mixture_of_other_formulas": [{"formula": "BaPtGe3", "space_group": "I4mm", "share_of_atoms": 0.5, "formation_energy_eV_per_atom": -0.676, "structure_is_from": "the Materials Project"}, {"formula": "BaPtGe", "space_group": "P2_13", "share_of_atoms": 0.3, "formation_energy_eV_per_atom": -1.021, "structure_is_from": "the Materials Project"}, {"formula": "MgPt", "space_group": "P4/mmm", "share_of_atoms": 0.2, "formation_energy_eV_per_atom": -0.912, "structure_is_by_analogy": true}], "energy_above_that_mixture_meV_per_atom": 86}, "structure": {"cell": {"a": 4.519, "c": 10.529}, "sites": [["Ba", "2g", 0, 0.5, 0.2558], ["Mg", "1a", 0, 0, 0], ["Pt", "1b", 0.5, 0.5, 0], ["Pt", "2g", 0, 0.5, 0.6136], ["Ge", "1c", 0.5, 0.5, 0.5], ["Ge", "1d", 0, 0, 0.5], ["Ge", "2g", 0, 0.5, 0.8627]], "relaxed_in": "r²SCAN", "before_relaxation": {"source": "a calculated one from the Alexandria database", "space_group": "P-4m2", "cell": {"a": 4.546, "c": 10.632}, "sites": [["Ba", "2g", 0, 0.5, 0.255], ["Mg", "1a", 0, 0, 0], ["Pt", "1b", 0.5, 0.5, 0], ["Pt", "2g", 0, 0.5, 0.6151], ["Ge", "1c", 0.5, 0.5, 0.5], ["Ge", "1d", 0, 0, 0.5], ["Ge", "2g", 0, 0.5, 0.8615]]}}, "notes_on_the_results": {"notes": ["No lower state came from starting with parallel spins."]}, "run_times": {"relaxation_and_ground_state": ["The learned potential PET-MAD, first guess at the structure, which DFT may not use (10 atoms): 12 s on 4 vCPUs (AMD EPYC).", "Our DFT code, r²SCAN single point, 5 runs (10 atoms): from 12 s (144 k-points, light settings) to 27 s (384 k-points) on 4 vCPUs, summing to 93 s.", "Our DFT code, r²SCAN relaxation (10 atoms, 192 k-points, 5 steps): 11 s on 16 vCPUs (AMD EPYC).", "Our DFT code, r²SCAN single point with band energies (10 atoms, 196 k-points, bands at 121 k-points): 14 s on 16 vCPUs (AMD EPYC).", "Our DFT code, r²SCAN single point with density of states (10 atoms, 147 k-points, 1,176-point k-mesh for the density of states): 18 s on 16 vCPUs (AMD EPYC).", "Our DFT code, r²SCAN+SOC single point with density of states (10 atoms, 147 k-points, 1,176-point k-mesh for the density of states): 41 s on 16 vCPUs (AMD EPYC).", "Together these used 29 vCPU-minutes."]}}